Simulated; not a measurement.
{"formula": "KAuF6", "space_group": "R-3m", "property": "band gap under pressure", "method": {"name": "r²SCAN, from cells of slightly less and more volume with the shape and atoms relaxed, at 0 K", "program": "dft", "known_error": "In our tests of r²SCAN on nine mostly stiff crystals without moments, the gap's dE/d ln V was on average 1.0 eV from the measured one and its dE/dP 7 meV per GPa, though a soft crystal's error per GPa can be many times that."}, "notes": ["The slopes leave out spin–orbit coupling, which can change them.", "The remaining notes are on the crystal's structure and ground state.", "A real form can lie above another if it is made at high pressure or temperature. DFT can also misrank two forms, as r²SCAN puts rutile above anatase, and hcp Co above bcc.", "In our tests on compounds of Rh, Ir, Pd, Pt or Au with oxygen or a halogen, the gap in r²SCAN was typically 30 to 50% narrower than HSE06's, which may itself be too wide."], "caution": "Some of these results are doubtful; see the notes after them.", "values": {"gap_slope_with_pressure_meV_per_GPa": -35.9, "gap_slope_with_log_volume_eV": 0.77, "least_direct_gap_slope_with_log_volume_eV": 0.61, "hydrostatic_bulk_modulus_GPa": 21.4}, "structure": {"cell": {"a": 7.596, "c": 7.254}, "sites": [["K", "3a", 0, 0, 0], ["Au", "3b", 0, 0, 0.5], ["F", "18h", 0.1157, 0.8843, 0.659]], "relaxed_in": "r²SCAN", "starting_structure": "a measured one from the Crystallography Open Database"}, "ground_state": {"method": "r²SCAN", "program": "dft", "energy_above_hull_meV_per_atom": 6, "band_gap_eV": 2.71, "band_gap_with_spin_orbit_eV": 2.69, "magnetic_order": "none"}, "notes_on_the_results": {"notes": ["With 2% less and more volume (steps of 0.02 in ln V), and the shape and atoms relaxed, the pressure changes by +0.46 and −0.40 GPa, which is a bulk modulus of 21.4 GPa. Each 1% of volume changes a by 0.35% and c by 0.31%.", "The r²SCAN gap changes by −15 meV when squeezed and by +15 meV when stretched, so dE/d ln V is 0.77 eV and dE/dP is −35.9 meV per GPa.", "The least direct gap changes by −12 meV when squeezed and by +12 meV when stretched, so its dE/d ln V is 0.61 eV and its dE/dP is −28.6 meV per GPa.", "A slope of under 1 eV in the volume is within the method's error, so even its sign is unsure.", "The remaining notes are on the crystal's structure and ground state.", "The crystal lies 6 meV per atom above another structure of this formula, one from our own calculations in space group R-3."]}, "run_times": {"this_property": ["r²SCAN relaxation in a fixed cell, 5 runs (8 atoms, 320 k-points): from 10 s (2 steps) to 16 s (4 steps) on 4 vCPUs (AMD EPYC), summing to 63 s.", "r²SCAN single point with band energies, 3 runs (8 atoms, 100 k-points, bands at 29 k-points): 4 to 9 s each on 4 vCPUs (AMD EPYC), summing to 19 s.", "Together these used 5.5 vCPU-minutes."]}}